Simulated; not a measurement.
{"subject": "A step of wet etching: the Si–Ge bond of SiH₂(GeH₃)–GeH₃, attacked in water by HF, with no further water molecules", "context": "The cluster is a free molecule that stands for one site of SiGe, with no lattice to hold it. The etchant is met in dilute HF. Clusters and etchants are crossed systematically, so this needn't be a workable etch, and one step's rate isn't a film's etch rate.", "cluster_smiles": "[GeH3][SiH2:1][GeH3:2]", "etchant_smiles": "[FH:3]", "numbered_atoms": "1 is the centre, 2 leaves it, and 3 or an atom like it attacks. Protons on N, O, S and halogens are free to move, so the names are of the starting forms.", "total_charge": 0, "method": {"search": "A learned potential (OrbMol-v2), with a correction for the solvent that we fitted to DFT, searched at random for the complexes, intermediates and saddles, with protons passing directly or by way of the other molecules. It kept only paths on which the named etchant breaks the named bond, though a water may bind the centre too, and which leave the cluster's other bonds whole. So an attack by another of the molecules, on another bond or on a capping group may be faster. Most of that search ran on a quicker network that we taught to copy the potential, which then refined the lowest. All structures are closed shells, so no path by way of radicals, or of the solid's own electrons and holes, was searched.", "structures_and_vibrations": "B3LYP-D4 in PySCF, in a C-PCM continuum of water with SMD's radii (but at least 2 Å for metals), then converged the lowest candidates, followed each saddle downhill to both its ends by relaxations in short steps, and gave the vibrations, by differences of its forces. Its basis is def2-SVP on H to F, and def2-TZVP on heavier atoms without the main groups' f functions, with diffuse functions on N, chalcogens and halogens. Every structure, vibration and energy here is from DFT or beyond. ", "energies": "Final energies are single points by PySCF, in the def2-TZVPD basis with density fitting, in SMD's continuum of water at 25 °C, with SMD18's radii for Br and I and at least 2 Å for each metal. Elements past Kr have def2's scalar-relativistic core potentials, and there is no other relativity, no spin–orbit coupling and no counterpoise correction. The second continuum is C-PCM, with 1.2 times the van der Waals radii (1.32 Å for H, and at least 2.4 Å for metals) and no surface tensions. The values in a vacuum are on the same structures. There most ions with two or more negative charges don't bind their last electrons, which only the basis holds in. CCSD(T) is a composite estimate of its basis limit in a vacuum, with ωB97M-V's solvation energy added: Hartree–Fock in quadruple zeta, MP2's correlation extrapolated from triple and quadruple zeta (both by PySCF), and Psi4's DLPNO-CCSD(T) less its local MP2 in triple zeta, with its normal cut-offs, but for a tight one on pairs and looser ones on triples. The bases are jun-cc-pV(n+d)Z for H, B to F and Al to Cl, cc-pwCVnZ for the d block, and aug-cc-pwCVnZ less its highest diffuse shell for the heavier p block, with core potentials from Cu on. The d block's outer cores and the heavier p block's d shells are correlated, and other cores are frozen. On 14 small reactions of ours, the local approximation was 0.014 eV (0.6% of their mean size) from canonical CCSD(T) on average, and at most 0.04 eV (3%), and bound every complex a little too weakly.", "charges_and_bond_orders": "Charges, Wiberg's bond orders (both in intrinsic atomic orbitals) and frontier levels are ωB97M-V's in SMD. Atoms are numbered by their lines in that point's own structure, and angles are in degrees.", "free_energies": "A free energy adds to each method's energy the zero-point and thermal terms of a rigid rotor and harmonic oscillator, with Grimme's free-rotor entropy for soft modes, at 1 mol/L. Each state is the lowest arrangement that was found for it, with no symmetry number or entropy of conformers, so values are for one bond. Changes of conformer and of hydrogen bonds, the moves of protons away from an intermediate's centre or within the reactants' and products' complexes, and a metal's uptake of water are all taken to be fast.", "barriers_and_rates": "The barrier is the largest rise in free energy along the path, from the separate reactants, their complex, or any intermediate that is reached before that rise's top. B3LYP-D4, with estimated thermal terms, judges which minima off the path are so reached. But where such a minimum seemed deep enough to raise the barrier, and its way in lay within about 30 kJ/mol of that top, ωB97M-V at 25 °C settles it for all methods. Every method's barrier is along the path that is lowest by ωB97M-V, which needn't be its own lowest. Rates are Eyring's, with no tunnelling or recrossing. The continuum is that of pure water at 25 °C at every temperature, which is a rough stand-in for a hot or concentrated bath, and its own entropy is counted in the energy. Bringing molecules together costs a gas's entropy here, so a barrier from the separate reactants probably grows too fast with temperature, by roughly 15 kJ/mol in 100 K, and these rates give no reliable activation energy."}, "known_errors": "These calculations missed their check against measurements, in every method. On 31 measured rates of molecules in water, ωB97M-V's barriers are 13 kJ/mol (17%) off on average, which is over a hundredfold in rate. It orders 49 of 53 clearly different pairs of molecules' rates rightly, but its differences are about as far off as the measured ones are large. Against 19 etch rates of Si, Ge and their compounds, each taken as one site's barrier, it's 27 kJ/mol (30%) off, and orders only 16 of 21 clear pairs rightly, so it doesn't predict selectivities. Its 22 activation energies are 30 kJ/mol (51%) too low on average. No molecule tested an oxidation, fluoride's attack on Si, or any bond of Si or Ge but Si–O, and nothing tested HfO₂, ZrO₂, a low-k film or any III–V compound but AlN. For bonds of Ge, ωB97M-V rightly makes SiGe slower than Si in TMAH, but with a barrier 40 kJ/mol (46%) too high. That of Ge in H₂O₂ is 57 (83%) too high, which wrongly makes it slower than Si there, though it really etches far faster. In our own tests, three new searches in place of the one, with an earlier and less thorough way of following them up, moved 102 barriers by 4 kJ/mol (6%) on average, 13 of them by over 10, and by at most 26. Converging and vibrating the structures again in a triple-zeta basis on every atom moved 21 smaller cases' barriers by 1.2 kJ/mol (1.4%) on average, and by at most 4. The forces leave out the grid's response. Adding it, on a finer grid, moved 34 structures' free energies by 0.3 kJ/mol on average (0.4% of a typical barrier), and by at most 3.", "separate_reactants": {"about": "The zero of every level is the cluster alone at 1 mol/L, and the etchant together with its waters at 1 mol/L, each in the continuum.", "cluster": {"centre": "Si2", "centre's_charge": 0.28, "centre's_neighbours": [{"atoms": "Si2–Ge3", "group": "GeH₃, which leaves", "length_ang": 2.39, "bond_order": 1.0, "charge": 0.23}, {"atoms": "Si2–Ge1", "group": "GeH₃", "length_ang": 2.391, "bond_order": 1.0, "charge": 0.23, "angle_from_the_leaving_atom": 111}, {"atoms": "Si2–H7", "group": "H", "length_ang": 1.488, "bond_order": 0.96, "charge": -0.12, "angle_from_the_leaving_atom": 110}, {"atoms": "Si2–H8", "group": "H", "length_ang": 1.488, "bond_order": 0.96, "charge": -0.12, "angle_from_the_leaving_atom": 109}], "highest_filled_eV": -9.557, "lowest_empty_eV": 1.316}, "etchant_with_its_waters": {"molecules": "HF", "highest_filled_eV": -14.328}}, "mechanism": "direct: no adduct of the new group was found to lie on the path", "lowest_path_found": [{"point": "the reactants' complex", "molecules": "Ge₂SiH₈ + HF", "free_energy_at_25_C_kJ_per_mol": {"ωB97M-V": 21.0, "PBE0-D3(BJ)": 19.1, "r²SCAN-D4": 20.2, "LC-ωPBE-D3(BJ)": 21.9, "CCSD(T)": 22.0, "ωB97M-V in C-PCM": 27.6}, "energy_without_thermal_terms_by_ωB97M-V_kJ_per_mol": -8.2, "centre": "Si2", "centre's_charge": 0.28, "centre's_neighbours": [{"atoms": "Si2–Ge3", "group": "GeH₃, which leaves", "length_ang": 2.39, "bond_order": 1.0, "charge": 0.24}, {"atoms": "Si2–Ge1", "group": "GeH₃", "length_ang": 2.39, "bond_order": 1.0, "charge": 0.26, "angle_from_the_leaving_atom": 110}, {"atoms": "Si2–H8", "group": "H", "length_ang": 1.488, "bond_order": 0.96, "charge": -0.12, "angle_from_the_leaving_atom": 110}, {"atoms": "Si2–H9", "group": "H", "length_ang": 1.488, "bond_order": 0.96, "charge": -0.11, "angle_from_the_leaving_atom": 110}]}, {"point": "saddle 1", "what": "Between the two ends of its descents, Si2–F4 forms, Si2–Ge3 breaks and H13 moves from F4 to Ge3.", "unstable_mode_per_cm": "849i", "that_mode_mostly_changes": ["F4–H13", "Ge3–H13"], "free_energy_at_25_C_kJ_per_mol": {"ωB97M-V": 187.9, "PBE0-D3(BJ)": 186.6, "r²SCAN-D4": 174.1, "LC-ωPBE-D3(BJ)": 190.0, "CCSD(T)": 202.6, "ωB97M-V in C-PCM": 199.8}, "energy_without_thermal_terms_by_ωB97M-V_kJ_per_mol": 162.5, "centre": "Si2", "centre's_charge": 0.55, "centre's_neighbours": [{"atoms": "Si2–Ge3", "group": "GeH₄, which leaves", "length_ang": 2.709, "bond_order": 0.39, "charge": 0.49}, {"atoms": "Si2–Ge1", "group": "GeH₃", "length_ang": 2.381, "bond_order": 0.99, "charge": 0.28, "angle_from_the_leaving_atom": 118}, {"atoms": "Si2–F4", "group": "F", "length_ang": 2.478, "bond_order": 0.09, "charge": -0.78, "hydrogen_bonds_accepted": 1, "angle_from_the_leaving_atom": 75}, {"atoms": "Si2–H8", "group": "H", "length_ang": 1.476, "bond_order": 0.96, "charge": -0.1, "angle_from_the_leaving_atom": 113}, {"atoms": "Si2–H9", "group": "H", "length_ang": 1.489, "bond_order": 0.89, "charge": -0.14, "angle_from_the_leaving_atom": 78}], "other_changing_bonds": [{"atoms": "Ge3–H13", "length_ang": 1.779, "bond_order": 0.42}, {"atoms": "F4–H13", "length_ang": 1.457, "bond_order": 0.13}]}, {"point": "the products' complex", "molecules": "GeSiH₅F + GeH₄", "free_energy_at_25_C_kJ_per_mol": {"ωB97M-V": -72.1, "PBE0-D3(BJ)": -53.7, "r²SCAN-D4": -66.2, "LC-ωPBE-D3(BJ)": -63.7, "CCSD(T)": -64.9, "ωB97M-V in C-PCM": -69.5}, "energy_without_thermal_terms_by_ωB97M-V_kJ_per_mol": -95.5, "centre": "Si2", "centre's_charge": 0.94, "centre's_neighbours": [{"atoms": "Si2–Ge3", "group": "GeH₄, which leaves", "length_ang": 4.032, "bond_order": 0, "charge": 0.39}, {"atoms": "Si2–Ge1", "group": "GeH₃", "length_ang": 2.392, "bond_order": 0.97, "charge": 0.2}, {"atoms": "Si2–F4", "group": "F", "length_ang": 1.643, "bond_order": 0.6, "charge": -0.6, "hydrogen_bonds_accepted": 0}, {"atoms": "Si2–H8", "group": "H", "length_ang": 1.482, "bond_order": 0.92, "charge": -0.16}, {"atoms": "Si2–H9", "group": "H", "length_ang": 1.481, "bond_order": 0.92, "charge": -0.16}], "imaginary_modes_counted_as_real_per_cm": ["5i"]}], "barrier": {"at_25_C_kJ_per_mol": {"ωB97M-V": 187.9, "PBE0-D3(BJ)": 186.6, "r²SCAN-D4": 174.1, "LC-ωPBE-D3(BJ)": 190.0, "CCSD(T)": 202.6, "ωB97M-V in C-PCM": 199.8}, "range_over_the_methods_kJ_per_mol": 28.5, "that_range_as_percent_of_ωB97M-V's_barrier": 15, "by_ωB97M-V_it_runs": "from the separate reactants to saddle 1", "its_parts_by_ωB97M-V_kJ_per_mol": {"energy_in_a_vacuum": 196.5, "the_continuum": -33.9, "zero_point_energy": -3.3, "thermal_enthalpy": -1.4, "minus_T_times_entropy": 30.0}, "the_same_rise_by_the_structures'_B3LYP-D4_kJ_per_mol": 180.4}, "rates": [{"celsius": 25, "barrier_by_ωB97M-V_kJ_per_mol": 187.9, "log10_of_the_rate_per_second_with_1_mol_per_L_of_etchant": {"ωB97M-V": -20.1, "PBE0-D3(BJ)": -19.9, "r²SCAN-D4": -17.7, "LC-ωPBE-D3(BJ)": -20.5, "CCSD(T)": -22.7, "ωB97M-V in C-PCM": -22.2}, "log10_of_the_dilute_rate_constant_from_the_separate_reactants_by_ωB97M-V_L_per_mol_s": -20.1}, {"celsius": 80, "barrier_by_ωB97M-V_kJ_per_mol": 193.5, "log10_of_the_rate_per_second_with_1_mol_per_L_of_etchant": {"ωB97M-V": -15.8, "PBE0-D3(BJ)": -15.6, "r²SCAN-D4": -13.7, "LC-ωPBE-D3(BJ)": -16.1, "CCSD(T)": -17.9, "ωB97M-V in C-PCM": -17.5}}], "net_reaction": {"about": "That bond's reaction with the neutral reagent, between separate molecules in the continuum with no explicit water, each at 1 mol/L but for water, which is pure. Against eight measured equilibria, ωB97M-V's net reactions are 28 kJ/mol (109%) too favourable for the four in which HF replaces a borate's OH, and 6 (47%) off on average for the rest. Against the NBS tables (Wagman et al., J. Phys. Chem. Ref. Data 11, Suppl. 2, 1982), ωB97M-V in SMD hydrates a lone HF 14 kJ/mol (43%) too weakly, and a water 4 kJ/mol (16%) too strongly, which by itself makes the side with HF too high.", "smiles": "F + [GeH3][SiH2][GeH3] >> F[SiH2][GeH3] + [GeH4]", "free_energy_at_25_C_kJ_per_mol": {"ωB97M-V": -91.7, "PBE0-D3(BJ)": -72.5, "r²SCAN-D4": -87.4, "LC-ωPBE-D3(BJ)": -81.4, "CCSD(T)": -86.2, "ωB97M-V in C-PCM": -91.9}, "energy_without_thermal_terms_by_ωB97M-V_kJ_per_mol": -83.6}, "starts_in_the_search": 20280, "series": ["Si–GeH₃, with H or GeH₃ on the centre, in which what changes is the number of GeH₃ groups on the centre", "Si(GeH₃)–GeH₃, with H or OH on the centre, in which what changes is the number of OH groups on the centre", "Si(GeH₃)–GeH₃, with H or F on the centre, in which what changes is the number of F groups on the centre", "MH₂ with two M′H₃ groups, one of which leaves, in which what changes is the elements M and M′", "SiH₂(GeH₃)–GeH₃ with each etchant"], "structures_ang": {"the separate cluster": ["Ge -1.961 -0.333 0.190", "Si 0.163 0.576 0.803", "Ge 1.845 -0.081 -0.761", "H -2.370 0.162 -1.212", "H -1.897 -1.874 0.157", "H -3.062 0.081 1.189", "H 0.534 0.108 2.167", "H 0.075 2.062 0.844", "H 1.973 -1.617 -0.805", "H 3.225 0.506 -0.394", "H 1.476 0.410 -2.177"], "the reactants' complex": ["Ge 0.111 0.711 1.775", "Si -1.043 -0.738 0.265", "Ge -0.783 0.025 -1.984", "F 3.114 -0.688 -0.256", "H 1.616 0.792 1.409", "H -0.437 2.150 1.694", "H 0.031 0.227 3.236", "H -0.503 -2.118 0.399", "H -2.485 -0.771 0.629", "H 0.709 0.051 -2.371", "H -1.346 1.454 -2.129", "H -1.527 -0.892 -2.977", "H 2.543 -0.201 0.311"], "saddle 1": ["Ge 0.455 -0.371 2.180", "Si 0.106 -0.963 -0.100", "Ge -0.912 0.928 -1.751", "F 1.942 0.666 -0.436", "H 1.938 -0.560 2.535", "H 0.052 1.101 2.366", "H -0.418 -1.260 3.087", "H 1.043 -1.881 -0.776", "H -1.273 -1.475 -0.336", "H -1.233 -0.066 -2.868", "H -0.177 2.183 -2.232", "H -2.081 1.222 -0.811", "H 0.559 0.478 -0.857"], "the products' complex": ["Ge -1.405 -1.322 0.218", "Si 0.145 -0.414 1.797", "Ge 1.017 1.433 -1.680", "F 0.146 -1.396 3.114", "H -0.825 -2.594 -0.428", "H -2.714 -1.685 0.947", "H -1.717 -0.296 -0.886", "H -0.248 0.926 2.292", "H 1.546 -0.389 1.317", "H 2.300 2.237 -1.954", "H 0.512 1.753 -0.259", "H -0.070 1.818 -2.698", "H 1.313 -0.072 -1.781"]}, "run_times": ["search by a learned potential (OrbMol-v2) plus a model of solvation, 2 runs (11 to 13 atoms): 15 to 1,074 s each on 16 vCPUs (AMD EPYC, Intel Xeon).", "convergence of saddles, with the descents to their ends, by B3LYP-D4 in C-PCM water, in PySCF (13 atoms): 313 s on 4 vCPUs (Intel Xeon).", "relaxation of the lowest candidates by B3LYP-D4 in C-PCM water, in PySCF, 6 runs (2 to 13 atoms): 12 to 173 s each on 4 vCPUs (AMD EPYC, Intel Xeon).", "vibrations by B3LYP-D4 in C-PCM water, in PySCF, 3 runs (13 atoms): 115 to 127 s each on 16 vCPUs (AMD EPYC).", "vibrations by B3LYP-D4 in C-PCM water, in PySCF, 4 runs (2 to 11 atoms): 7 to 201 s each on 4 vCPUs (AMD EPYC).", "search by a learned potential (OrbMol-v2) plus a model of solvation, 3 runs (2 to 8 atoms): 11 to 27 s each on 4 vCPUs (AMD EPYC).", "def2-TZVPD single points in PySCF, in four functionals in SMD water, and in ωB97M-V also in C-PCM and a vacuum, 7 runs (2 to 13 atoms): 11 to 165 s each on 4 vCPUs (AMD EPYC, Intel Xeon)."]}